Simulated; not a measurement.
{"material": "P6₃/mmc AuSn(10-10) on P6₃/mmc Hf(0001)", "family": "joints between two conductors", "design": {"substrate": "Hf", "film": "AuSn", "fit": 1}, "method": "One abrupt interface between two stoichiometric slabs in vacuum, at 0 K, with the film strained to the substrate. Indices are on the axes of each space group's standard setting. Each crystal was relaxed beforehand in r²SCAN+rVV10 in VASP. The learned potential PET-MAD ranked its faces and endings, and with D3 chose the arrangement, and but for magnetic metals and some other magnets set the film's thinning and inner displacements and each slab's far face, which DFT holds as they are. r²SCAN+rVV10 in our DFT code (PAW, 480 eV, dipole correction) relaxed up to 6 Å on each side of the interface, and the same atoms of each slab alone, for up to three pairs of endings. The values are those of the pair with the highest work of separation less the cost of its two cuts, which is the potential's less what the bare slabs gain in DFT.", "check_against_measurements": {"summary": "The works were compared with published values for 30 pairs. The 6 pairs of solid elements, whose values rest on estimated surface energies, were 0.27 J/m² off (root mean square), but the 24 of a metal on a carbide, nitride or boride, mostly measured as liquid drops and then raised by 28% (the median by which the solid metals' calculated surface energies exceed their liquids' measured surface tensions), were 1.3 J/m² too high on average, and their differences hardly beat predicting none (1.15 against 1.26 J/m²). The work functions of 41 faces, nearly all of elements, were 0.31 eV off, and 0.11 eV too low on average. Works between other compounds, and the distance, are unchecked. About a fifth of the library was added after this comparison: most of its magnets, ordered alloys and semimetals, every crystal of over 24 atoms, and those with Pr, Nd or a noble gas.", "properties": {"work of separation": {"bar": "missed, with an error in a change of 1.18 J/m², against a bar of 0.45 and 1.44 for predicting no change", "least_change_taken_as_resolved": "1.45 J/m²"}, "contact potential": {"bar": "missed, with an error in a change of 0.41 eV, against a bar of 0.30 and 0.82 for predicting no change", "least_change_taken_as_resolved": "0.45 eV"}}}, "warnings": ["Nothing tests how far the two crystals would react in time, or whether this interface could be grown. Other faces, endings or oxygen contents can give very different values."], "caution": "Some of these results are doubtful; see the notes after them.", "substrate": {"formula": "Hf", "space_group": "P6_3/mmc", "lattice_lengths_A": [3.183, 3.183, 5.022], "face": "(0001)", "cells_in_the_ending": 1, "outer_planes_before_relaxing": "Hf, Hf at 2.5 Å", "bare_work_function_eV": 4.62}, "film": {"formula": "AuSn", "space_group": "P6_3/mmc", "lattice_lengths_A": [4.334, 4.334, 5.586], "face": "(10-10)", "cells_in_the_ending": 1, "outer_planes_before_relaxing": "Sn, Au₂ at 1.3 Å, Sn at 2.5 Å", "on_the_relaxed_bare_face": "each element's outermost atom lies at a depth of 0.0 Å for Sn and 1.2 Å for Au", "note": "The lattice lengths are the unstrained crystal's, and the bare levels the strained film's.", "bare_work_function_eV": 4.37}, "fit": "3 cells of AuSn(10-10) on 8 of Hf(0001), with [0001] along [1-100], in 70.2 Å² and 88 atoms; the film is strained by −1.3% and −2.1% in the plane and +2.2% along its normal", "values": {"work_of_separation_J_per_m2": 3.05, "shortest_distance_across_A": 2.82, "contact_potential_eV": -0.25}, "standard_errors": {}, "definitions": {"work_of_separation_J_per_m2": "The energy to part the interface into two relaxed slabs, with the film still strained.", "shortest_distance_across_A": "The shortest distance between an atom of the substrate and one of the film.", "contact_potential_eV": "The film's work function less the substrate's, on the bare faces that join."}, "search": ["the learned potential PET-MAD, with D3's dispersion, relaxed 32 placings, and has a work of separation of 3.22 J/m² for this one", "Hf ends, before relaxing and in one cell of its face, in Hf, Hf at 2.5 Å", "AuSn ends, before relaxing and in one cell of its face, in Sn, Au₂ at 1.3 Å, Sn at 2.5 Å"], "other_endings": [], "bonding": "shortest distance across 2.82 Å (Au–Hf, the film's atom first); contacts within 1.17 times their covalent radii and 0.7 Å of both atoms' shortest: Au–Hf 21.4 per nm² at 2.82–3.12 Å, Sn–Hf 12.8 per nm² at 2.99–3.42 Å", "structure": {"cell_A": [[0.0, 5.513, 0.0], [-12.731, 0.0, 0.0], [0.0, 0.0, 40.32]], "symbols": "Hf Hf Hf Hf Hf Hf Hf Hf Hf Hf Hf Hf Hf Hf Hf Hf Hf Hf Hf Hf Hf Hf Hf Hf Hf Hf Hf Hf Hf Hf Hf Hf Hf Hf Hf Hf Hf Hf Hf Hf Sn Au Au Sn Sn Au Au Sn Sn Au Au Sn Sn Au Au Sn Sn Au Au Sn Sn Au Au Sn Sn Au Au Sn Sn Au Au Sn Sn Au Au Sn Sn Au Au Sn Sn Au Au Sn Sn Au Au Sn", "substrate_atoms": 40, "positions_from_the_learned_potential_A": [[-7.96, 0.92, 7.24], [-9.55, 1.84, 9.67], [-7.96, 0.92, 12.23], [-9.57, 1.85, 14.79], [-7.96, 0.88, 17.16], [-9.55, 3.67, 7.24], [-11.14, 4.59, 9.67], [-9.55, 3.68, 12.23], [-11.14, 4.66, 14.81], [-9.54, 3.74, 17.23], [-4.78, 0.92, 7.24], [-6.37, 1.84, 9.67], [-4.77, 0.92, 12.23], [-6.33, 1.8, 14.78], [-4.77, 0.83, 17.52], [-6.37, 3.67, 7.24], [-7.96, 4.59, 9.67], [-6.37, 3.68, 12.23], [-7.97, 4.56, 14.72], [-6.38, 3.63, 17.15], [-1.59, 0.92, 7.24], [-3.18, 1.84, 9.67], [-1.59, 0.92, 12.23], [-3.23, 1.81, 14.78], [-1.58, 0.88, 17.14], [-3.19, 3.67, 7.24], [-4.77, 4.59, 9.67], [-3.18, 3.68, 12.23], [-4.77, 4.63, 14.78], [-3.17, 3.64, 17.14], [-11.14, 0.92, 7.24], [-0.0, 1.84, 9.67], [-11.14, 0.92, 12.23], [-12.7, 1.86, 14.8], [-11.15, 1.03, 17.4], [-0.0, 3.67, 7.24], [-1.59, 4.59, 9.67], [-0.0, 3.68, 12.23], [-1.58, 4.56, 14.71], [-0.03, 3.75, 17.23], [-8.85, 1.98, 33.08], [-10.98, 0.59, 31.84], [-10.97, 3.36, 31.85], [-0.37, 4.73, 30.64], [-11.01, 1.98, 29.35], [-8.89, 0.6, 28.1], [-8.89, 3.36, 28.1], [-11.01, 4.73, 26.78], [-8.89, 1.98, 25.59], [-11.01, 0.58, 24.44], [-11.03, 3.36, 24.04], [-0.4, 4.83, 22.69], [-10.97, 1.52, 21.84], [-9.59, 0.11, 19.7], [-8.09, 2.59, 19.4], [-11.17, 3.32, 19.7], [-0.36, 1.98, 33.08], [-2.49, 0.59, 31.84], [-2.49, 3.36, 31.85], [-4.61, 4.73, 30.64], [-2.52, 1.98, 29.35], [-0.4, 0.6, 28.1], [-0.4, 3.36, 28.1], [-2.52, 4.73, 26.78], [-0.4, 1.98, 25.59], [-2.46, 0.63, 24.22], [-2.47, 3.42, 24.36], [-4.64, 4.56, 23.01], [-2.56, 2.17, 21.89], [-12.64, 0.15, 19.82], [-1.46, 2.57, 19.4], [-2.61, 5.12, 19.66], [-4.61, 1.98, 33.08], [-6.73, 0.59, 31.84], [-6.73, 3.36, 31.85], [-8.85, 4.73, 30.64], [-6.77, 1.98, 29.35], [-4.64, 0.6, 28.1], [-4.64, 3.36, 28.1], [-6.77, 4.73, 26.78], [-4.64, 1.98, 25.59], [-6.86, 0.6, 24.24], [-6.78, 3.38, 24.35], [-8.9, 4.77, 22.67], [-6.96, 2.11, 21.88], [-4.74, 0.77, 20.95], [-4.77, 3.07, 19.38], [-6.87, 5.12, 19.68]], "relaxed_positions_A": [[-7.96, 0.92, 7.24], [-9.55, 1.84, 9.67], [-7.96, 0.92, 12.23], [-9.56, 1.87, 14.79], [-7.95, 0.9, 17.16], [-9.55, 3.67, 7.24], [-11.14, 4.59, 9.67], [-9.55, 3.68, 12.23], [-11.13, 4.67, 14.82], [-9.52, 3.72, 17.21], [-4.78, 0.92, 7.24], [-6.37, 1.84, 9.67], [-4.77, 0.92, 12.23], [-6.33, 1.81, 14.78], [-4.77, 0.85, 17.3], [-6.37, 3.67, 7.24], [-7.96, 4.59, 9.67], [-6.37, 3.68, 12.23], [-7.97, 4.59, 14.73], [-6.36, 3.66, 17.12], [-1.59, 0.92, 7.24], [-3.18, 1.84, 9.67], [-1.59, 0.92, 12.23], [-3.21, 1.81, 14.78], [-1.58, 0.9, 17.16], [-3.19, 3.67, 7.24], [-4.77, 4.59, 9.67], [-3.18, 3.68, 12.23], [-4.77, 4.63, 14.75], [-3.17, 3.66, 17.12], [-11.14, 0.92, 7.24], [-0.0, 1.84, 9.67], [-11.14, 0.92, 12.23], [-12.7, 1.87, 14.79], [-11.13, 1.0, 17.31], [-0.0, 3.67, 7.24], [-1.59, 4.59, 9.67], [0.0, 3.68, 12.23], [-1.57, 4.59, 14.73], [-0.02, 3.72, 17.21], [-8.9, 1.96, 33.1], [-11.02, 0.58, 31.87], [-11.02, 3.35, 31.88], [-0.41, 4.72, 30.67], [-11.06, 1.97, 29.38], [-8.94, 0.59, 28.13], [-8.94, 3.34, 28.13], [-11.06, 4.72, 26.8], [-8.94, 1.97, 25.61], [-11.07, 0.54, 24.43], [-11.05, 3.33, 24.01], [-0.46, 4.81, 22.68], [-11.07, 1.48, 21.81], [-9.53, 0.19, 19.6], [-8.04, 2.64, 19.4], [-11.14, 3.42, 19.73], [-0.41, 1.96, 33.1], [-2.54, 0.58, 31.87], [-2.53, 3.35, 31.88], [-4.66, 4.72, 30.67], [-2.57, 1.97, 29.38], [-0.45, 0.59, 28.13], [-0.45, 3.34, 28.13], [-2.57, 4.72, 26.8], [-0.45, 1.97, 25.61], [-2.51, 0.58, 24.22], [-2.55, 3.38, 24.42], [-4.69, 4.39, 22.97], [-2.44, 2.14, 21.93], [-12.71, 0.2, 19.61], [-1.47, 2.64, 19.4], [-2.75, 5.13, 19.69], [-4.66, 1.96, 33.1], [-6.78, 0.58, 31.87], [-6.78, 3.35, 31.88], [-8.9, 4.72, 30.67], [-6.81, 1.97, 29.38], [-4.69, 0.59, 28.13], [-4.69, 3.34, 28.13], [-6.81, 4.72, 26.8], [-4.69, 1.97, 25.61], [-6.89, 0.59, 24.21], [-6.82, 3.38, 24.43], [-8.93, 4.81, 22.66], [-7.02, 2.16, 21.92], [-4.74, 0.82, 21.14], [-4.77, 2.9, 19.32], [-6.75, 5.15, 19.69]], "largest_force_eV_per_A": 0.079}, "notes_on_the_results": {"warnings": ["The joined cell has rearranged, moving an atom of Au in AuSn by 1.6 Å, and another search could end elsewhere."]}, "run_times": ["structure search with the learned potential PET-MAD and D3 (88 atoms): 149 s on 16 vCPUs (AMD EPYC).", "r²SCAN+rVV10 relaxation of a slab in our DFT code, 3 runs (40 to 88 atoms): 75 to 444 s each on 16 vCPUs (AMD EPYC).", "r²SCAN+rVV10 single point of a slab in our DFT code, 3 runs (40 to 88 atoms): 82 to 386 s each on 16 vCPUs (AMD EPYC)."]}